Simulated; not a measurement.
{"material": "amorphous SiO₂/largely crystalline HfO₂ with an oxide layer of Hg, at 10.9×10¹⁴ cations/cm²", "family": "thinner and thicker dipole layers between amorphous silica and largely crystalline hafnia", "design": {"dopant": "Hg", "codopant": null, "share": 50, "cations": 12}, "added_cations_1e14_per_cm2": {"Hg": 10.88}, "method": "Learned potentials made this structure. NEP89 quenched the two films, and PET-MAD relaxed them, and then, with every mass set to 25 u, melted the middle of the stack at 5000 K, held it at 3200 K for 4.5 ps, cooled it to 1400 K in 9 ps and then to 100 K, and relaxed it. r²SCAN at 500 eV (PAW, Γ point, dipole correction) then relaxed it for up to 12 steps, towards 0.12 eV/Å. Atoms tagged 0 stayed where the potentials put them, and those tagged 2 moved as one body. The undoped stacks' and crystalline oxides' values were calculated beforehand in the DFT code, with the same PAW files. A threshold shift is the vacuum step of a blank, which is the same stack with a layer of HfO₂, less this stack's. The blank's layer has as many cations as this one. What HSE06 adds to the blank is taken from a blank with eight. No cell was tested for whether bonds still join the silica to the hafnia.", "check_against_measurements": "At this dose the method failed its check. With La, Al and Y, mean shifts from the blank were 0.37 V off, where predicting no shift gives 0.29, though the three came out in the measured order. From the stack with no layer, which wasn't the check's zero, they were 0.20 V off. The measured values were interpolated or scaled from other doses, and the other elements and quantities are unchecked at this one. No measured shift was compared for Hg.", "limits": "There is no silicon channel, gate metal or fixed charge, and the layer was put at the interface by hand. The potentials have no explicit long-range electrostatics. PET-MAD's energies favour large dipoles more than r²SCAN's do, so it probably exaggerates differences between layers. The slab's free faces can set its gap. The melt's height is fixed by an assumed volume for each oxide, which the added thickness mostly repeats.", "note": "This is one small glass. Its step scatters from glass to glass by 0.6 to 1.2 V, depending on the layer, so only the mean of many is a prediction. A state's shares are as the DFT code divides it among the atoms, and another division would give other shares.", "zero_of_the_shifts": "The blank only adds HfO₂ to HfO₂, which should shift nothing, yet its vacuum step lies 0.41 ± 0.05 V from that of the stack with no layer, for an unknown cause. So the zero of these shifts is unsure by about that much, and those from the blank were mostly more negative than the measured ones.", "r2SCAN": {"vacuum_step_hafnia_less_silica_eV": -0.541, "slab_gap_eV": 1.204, "highest_filled_state_shares": {"O": 0.95, "Si": 0.0, "Hf": 0.05, "Hg": 0.0}, "lowest_empty_state_shares": {"O": 0.52, "Si": 0.01, "Hf": 0.02, "Hg": 0.45}, "threshold_shift_V": -1.782, "largest_force_left_eV_per_angstrom": 3.358, "dopants": {"Hg": {"effective_coordination_number": 2.42, "oxygen_bond_angstrom": 2.072, "share_of_its_oxygens_on_Si": 0.33, "share_of_its_oxygens_on_Hf": 0.44}}, "Si_O_Si_bridges": 45, "oxygens_on_one_Si": 6, "O_O_bonds": 0}, "structure_from_the_learned_potentials": {"cell_angstrom": [10.5, 10.5, 30.0], "elements": "O O O O O Si Si O Si Si Si Si O O O O O O Si O O O Si O Si Si O Si Si O O O O O O Si O O O O Si O O O O Si Si Si O O O Si Si Si O O O O O O O Si O O O Si O O Si Si O O Hf Hf O Hf Hf O Hf O O O O O Hf O O O O Hf O O Hf Hf Hf Hf Hf O Hf O O Hf Hf O O O O O O O O Hf O O Hf O Hf O O O O O Hf O O Hf O O O O O Hf O O O O Hf O Hf O O O Hf O Hg Hg O O Hg O Hg Hg O O O Hg Hg O Hg O Hg O Hg O Hg O Hg O", "tags": "111000101010110100111100010011000101110011101011010100111101110001110000212121122211121111122121111122212111222222222221211111122122211121121222111111111111111111111111", "positions_angstrom": [[7.486, 0.868, 9.47], [1.402, 7.807, 9.694], [10.041, 8.076, 12.298], [3.056, 2.138, 5.127], [9.836, 2.84, 7.42], [6.588, 8.017, 8.377], [9.38, 6.65, 11.813], [6.633, 6.939, 7.173], [2.883, 8.26, 9.215], [5.746, 5.693, 6.685], [5.668, 3.524, 11.154], [9.728, 3.36, 5.866], [9.154, 9.66, 10.454], [8.58, 2.266, 16.36], [7.892, 8.933, 8.222], [0.694, 0.194, 11.675], [4.562, 0.267, 6.295], [6.863, 2.815, 7.36], [6.298, 6.641, 11.314], [10.147, 5.399, 12.588], [7.257, 3.192, 11.006], [6.469, 7.24, 9.8], [1.737, 2.535, 5.961], [1.404, 1.349, 7.037], [3.181, 6.99, 6.54], [0.74, 6.33, 9.774], [0.522, 5.616, 8.369], [4.098, 9.515, 7.161], [9.866, 9.704, 11.963], [6.928, 0.766, 11.99], [2.936, 9.624, 8.313], [5.341, 8.984, 8.05], [10.031, 4.957, 5.991], [2.925, 8.115, 12.81], [1.696, 6.51, 6.139], [0.354, 1.673, 11.056], [3.836, 8.534, 10.463], [4.566, 10.256, 12.427], [3.284, 7.019, 8.175], [5.412, 4.876, 8.046], [5.554, 0.998, 12.857], [0.689, 1.718, 9.481], [5.589, 5.142, 11.356], [1.871, 3.975, 6.729], [2.049, 4.649, 13.438], [6.883, 3.196, 5.765], [1.052, 4.577, 12.184], [2.254, 4.136, 15.012], [3.531, 8.483, 6.038], [0.919, 2.987, 11.812], [0.426, 2.668, 5.005], [4.192, 8.702, 12.054], [5.512, 3.273, 8.16], [0.095, 1.511, 7.993], [0.14, 7.958, 15.615], [9.709, 6.51, 10.251], [1.541, 5.381, 10.844], [9.259, 1.796, 11.203], [6.562, 4.777, 5.636], [5.05, 2.514, 12.291], [9.205, 10.243, 13.319], [8.522, 10.175, 9.035], [9.449, 0.382, 7.895], [4.343, 6.039, 5.96], [8.344, 2.953, 5.158], [7.7, 1.64, 10.884], [5.146, 2.981, 9.706], [2.207, 5.5, 15.94], [0.892, 5.282, 6.831], [4.426, 1.811, 5.918], [4.299, 2.592, 7.341], [5.72, 2.302, 5.07], [7.275, 1.744, 24.565], [0.237, 2.778, 20.821], [2.022, 0.601, 24.984], [0.279, 8.027, 20.834], [3.774, 1.751, 24.564], [5.476, 9.42, 21.313], [8.876, 0.074, 19.512], [2.019, 5.854, 24.992], [0.272, 3.004, 22.986], [9.022, 8.294, 24.934], [8.706, 10.028, 17.38], [0.234, 1.439, 19.02], [3.744, 2.736, 20.851], [5.527, 0.6, 24.988], [5.488, 6.872, 21.113], [3.714, 1.378, 19.321], [0.378, 4.133, 19.333], [7.301, 2.706, 20.85], [1.927, 1.629, 21.027], [0.269, 5.53, 23.178], [3.77, 7.004, 24.562], [2.066, 0.146, 19.577], [9.022, 9.662, 23.455], [5.499, 5.373, 19.626], [7.224, 7.988, 20.836], [5.518, 4.147, 21.309], [8.997, 5.466, 19.575], [5.626, 4.858, 17.536], [9.02, 5.852, 24.995], [0.271, 1.747, 24.565], [5.523, 9.665, 23.459], [5.517, 1.635, 21.053], [5.522, 5.856, 24.991], [2.045, 9.427, 21.285], [7.26, 1.361, 19.261], [1.998, 4.16, 21.381], [7.274, 0.279, 23.167], [5.521, 3.043, 24.939], [9.023, 3.039, 24.947], [2.021, 9.668, 23.456], [2.019, 8.296, 24.928], [0.271, 8.256, 22.975], [7.272, 7.001, 24.564], [0.271, 0.282, 23.169], [9.022, 4.411, 23.472], [7.281, 3.002, 22.986], [5.518, 8.297, 24.934], [3.693, 3.435, 15.165], [3.773, 8.256, 22.976], [9.07, 1.592, 20.979], [2.06, 5.448, 19.799], [3.746, 6.593, 19.288], [2.047, 6.896, 21.206], [5.49, 0.225, 19.536], [4.826, 8.194, 15.471], [7.277, 8.251, 22.978], [3.771, 5.529, 23.179], [3.772, 9.368, 19.324], [3.775, 0.282, 23.172], [5.522, 4.417, 23.47], [2.024, 3.042, 24.939], [0.256, 9.442, 19.392], [9.076, 4.152, 21.312], [7.184, 6.088, 14.808], [0.27, 7.003, 24.561], [0.388, 6.627, 19.31], [3.801, 8.024, 20.834], [9.021, 0.596, 24.985], [8.973, 9.42, 21.271], [7.274, 5.528, 23.178], [2.019, 4.415, 23.468], [3.774, 3.004, 22.982], [3.563, 9.285, 16.543], [0.366, 5.568, 16.782], [7.218, 6.57, 19.34], [3.684, 4.116, 19.422], [8.792, 7.175, 15.179], [9.039, 6.923, 21.038], [4.397, 2.038, 16.424], [5.23, 6.475, 16.392], [0.964, 3.17, 15.34], [7.789, 6.52, 11.98], [7.328, 4.087, 19.432], [1.612, 7.991, 14.247], [0.389, 2.442, 17.188], [5.484, 7.703, 12.208], [8.84, 1.762, 13.955], [9.02, 5.448, 17.52], [7.94, 4.206, 14.131], [5.88, 1.031, 14.427], [7.178, 0.24, 16.076], [2.125, 10.476, 17.366], [0.183, 9.93, 16.842], [7.149, 9.362, 19.376], [7.235, 3.647, 16.998], [5.317, 0.508, 17.404]]}, "structure_after_r2SCAN": {"cell_angstrom": [10.5, 10.5, 30.0], "elements": "O O O O O Si Si O Si Si Si Si O O O O O O Si O O O Si O Si Si O Si Si O O O O O O Si O O O O Si O O O O Si Si Si O O O Si Si Si O O O O O O O Si O O O Si O O Si Si O O Hf Hf O Hf Hf O Hf O O O O O Hf O O O O Hf O O Hf Hf Hf Hf Hf O Hf O O Hf Hf O O O O O O O O Hf O O Hf O Hf O O O O O Hf O O Hf O O O O O Hf O O O O Hf O Hf O O O Hf O Hg Hg O O Hg O Hg Hg O O O Hg Hg O Hg O Hg O Hg O Hg O Hg O", "tags": "111000101010110100111100010011000101110011101011010100111101110001110000212121122211121111122121111122212111222222222221211111122122211121121222111111111111111111111111", "positions_angstrom": [[7.56, 0.901, 9.548], [1.314, 7.842, 9.62], [10.138, 7.989, 12.207], [3.056, 2.138, 5.127], [9.836, 2.84, 7.42], [6.588, 8.017, 8.377], [9.34, 6.61, 11.742], [6.633, 6.939, 7.173], [2.824, 8.252, 9.191], [5.746, 5.693, 6.685], [5.665, 3.569, 11.152], [9.728, 3.36, 5.866], [9.199, 9.622, 10.406], [8.274, 2.944, 15.243], [7.892, 8.933, 8.222], [0.644, 0.173, 11.765], [4.562, 0.267, 6.295], [6.863, 2.815, 7.36], [6.269, 6.693, 11.309], [9.999, 5.304, 12.498], [7.253, 3.211, 11.067], [6.442, 7.254, 9.792], [1.737, 2.535, 5.961], [1.404, 1.349, 7.037], [3.181, 6.99, 6.54], [0.668, 6.365, 9.744], [0.522, 5.616, 8.369], [4.098, 9.515, 7.161], [9.867, 9.609, 11.902], [6.834, 0.797, 12.044], [2.936, 9.624, 8.313], [5.341, 8.984, 8.05], [10.031, 4.957, 5.991], [3.047, 8.102, 13.029], [1.696, 6.51, 6.139], [0.295, 1.665, 11.135], [3.693, 8.456, 10.505], [4.426, 10.323, 12.282], [3.284, 7.019, 8.175], [5.412, 4.876, 8.046], [5.392, 1.05, 12.805], [0.552, 1.699, 9.54], [5.584, 5.188, 11.359], [1.871, 3.975, 6.729], [1.943, 4.846, 13.379], [6.883, 3.196, 5.765], [0.965, 4.592, 12.136], [2.099, 4.413, 14.962], [3.531, 8.483, 6.038], [0.936, 2.98, 11.829], [0.426, 2.668, 5.005], [4.134, 8.727, 12.05], [5.512, 3.273, 8.16], [0.095, 1.511, 7.993], [-0.065, 8.224, 15.491], [9.618, 6.505, 10.172], [1.455, 5.427, 10.824], [9.214, 1.76, 11.482], [6.562, 4.777, 5.636], [4.969, 2.582, 12.258], [9.03, 9.942, 13.233], [8.525, 10.181, 9.026], [9.449, 0.382, 7.895], [4.343, 6.039, 5.96], [8.344, 2.953, 5.158], [7.688, 1.656, 10.985], [5.18, 2.993, 9.708], [1.77, 5.752, 15.856], [0.892, 5.282, 6.831], [4.426, 1.811, 5.918], [4.299, 2.592, 7.341], [5.72, 2.302, 5.07], [6.806, 2.108, 24.388], [-0.21, 3.145, 20.664], [1.553, 0.964, 24.808], [-0.194, 8.388, 20.66], [3.305, 2.114, 24.388], [5.034, 9.766, 21.119], [8.433, 0.448, 19.341], [1.55, 6.218, 24.816], [-0.198, 3.368, 22.809], [8.553, 8.657, 24.757], [8.304, 10.645, 17.146], [-0.202, 1.804, 18.82], [3.279, 3.093, 20.688], [5.058, 0.964, 24.811], [5.028, 7.228, 20.925], [3.263, 1.727, 19.157], [-0.083, 4.485, 19.161], [6.838, 3.05, 20.73], [1.457, 1.977, 20.845], [-0.2, 5.893, 23.001], [3.301, 7.368, 24.386], [1.618, 0.479, 19.426], [8.554, 10.025, 23.279], [5.007, 5.741, 19.458], [6.772, 8.349, 20.662], [5.065, 4.498, 21.115], [8.568, 5.825, 19.426], [5.202, 5.196, 17.386], [8.551, 6.216, 24.818], [-0.198, 2.11, 24.389], [5.054, 10.029, 23.283], [5.07, 1.982, 20.899], [5.053, 6.22, 24.815], [1.578, 9.771, 21.096], [6.811, 1.764, 19.053], [1.531, 4.511, 21.191], [6.805, 0.642, 22.99], [5.052, 3.406, 24.763], [8.554, 3.402, 24.771], [1.552, 10.031, 23.279], [1.55, 8.659, 24.751], [-0.198, 8.619, 22.798], [6.804, 7.365, 24.388], [-0.198, 0.646, 22.993], [8.552, 4.775, 23.296], [6.812, 3.365, 22.81], [5.049, 8.66, 24.757], [3.62, 3.923, 15.145], [3.304, 8.62, 22.799], [8.621, 1.947, 20.794], [1.587, 5.801, 19.618], [3.277, 6.955, 19.112], [1.563, 7.25, 21.008], [5.035, 0.577, 19.409], [4.957, 8.819, 15.621], [6.808, 8.614, 22.801], [3.302, 5.892, 23.002], [3.33, 9.715, 19.16], [3.306, 0.646, 22.995], [5.053, 4.78, 23.293], [1.555, 3.405, 24.763], [-0.217, 9.799, 19.197], [8.601, 4.522, 21.119], [6.904, 6.592, 14.454], [-0.199, 7.367, 24.385], [-0.11, 6.985, 19.098], [3.336, 8.369, 20.676], [8.552, 0.959, 24.809], [8.506, 9.775, 21.074], [6.805, 5.892, 23.002], [1.55, 4.778, 23.292], [3.305, 3.368, 22.806], [3.258, 9.646, 16.462], [-0.138, 5.71, 16.576], [6.78, 6.92, 19.165], [3.213, 4.471, 19.249], [8.594, 7.623, 14.824], [8.584, 7.273, 20.878], [4.236, 2.41, 16.28], [5.139, 6.923, 16.362], [0.965, 3.257, 15.229], [7.76, 6.606, 11.963], [6.875, 4.428, 19.278], [1.524, 8.125, 14.253], [0.394, 2.689, 17.065], [5.475, 7.798, 12.169], [8.582, 1.15, 14.27], [8.499, 5.588, 17.286], [7.631, 4.66, 14.723], [5.62, 1.045, 14.385], [6.477, -0.364, 16.024], [1.701, 10.703, 17.202], [-0.248, 10.224, 16.643], [6.725, 9.728, 19.167], [6.874, 3.644, 17.259], [4.916, 0.809, 17.291]]}, "run_times": ["melt and quench of 2 cells with the learned potential PET-MAD, 64 runs (168 atoms): 2,185 to 7,542 s each on 4 vCPUs (AMD EPYC, Intel Xeon).", "r²SCAN relaxation, 117 runs (168 atoms): 182 to 1,627 s each on 16 vCPUs (AMD EPYC, Intel Xeon).", "HSE06 single point, 3 runs (168 atoms): 560 to 1,955 s each on 16 vCPUs (AMD EPYC, Intel Xeon)."]}